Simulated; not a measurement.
{"formula": "LaCoZr2N4", "space_group": "Cmcm", "property": "magnetic ground state among collinear orders", "method": {"name": "r²SCAN", "program": "dft", "known_error": "On metals of V to Ni other than oxides and halides in our tests, it told rightly whether a magnet has a net moment or is an antiferromagnet in 82 of 96, made strong magnets' net moments 14% too large on average, and gave moments to 13 of 22 that have no magnetic order. Its competing phases and elements may have used any of our builds. Put on one zero, their energies agreed within 0.13 meV per atom in nine of ten, but about one magnetic run in fifty ended in another state."}, "notes": ["The moments are spins alone, and a site's is that within a sphere whose radius is about 0.4 of its atom's shortest bond.", "A label such as N2 counts that element's sites, in the structure's order.", "Plain r²SCAN's moments in the antiferromagnetic metals that we tested were about right where the measured ones are large, but 1 to 2 μB too high where those are about 2 μB or less. Plain r²SCAN also gives moments, small or large, to many metals that have no magnetic order."], "caution": "Some of these results are doubtful; see the notes after them.", "values": {"magnetic_order": "antiferromagnetic", "kind_of_order_is_decided_in_this_method": true, "net_moment_μB_per_formula_unit": 0.0, "site_moments_μB": {"Co": [1.72, -1.72, 1.64, -1.64], "Zr": 0.0, "N2": [0.12, -0.12, 0.0], "N3": [0.08, -0.08]}, "list_of_orders": [{"order": "parallel spins", "energy_meV_per_magnetic_atom": 0}, {"order": "the ground state's order (spins opposed in half of the Co–Co pairs at 3.31 Å, 1/4 at 5.80 Å, 1/4 at 6.13 Å, all at 6.63 Å and none at 6.65 Å)", "energy_meV_per_magnetic_atom": 0.2}, {"order": "spins opposed in all of the Co–Co pairs at 3.31 Å, half at 5.80 Å, half at 6.13 Å, none at 6.63 Å and none at 6.65 Å", "energy_meV_per_magnetic_atom": 7.8}, {"order": "spins opposed in none of the Co–Co pairs at 3.31 Å, none at 5.80 Å, half at 6.13 Å, none at 6.63 Å and half at 6.65 Å", "energy_meV_per_magnetic_atom": 11.0}]}, "structure": {"cell": {"a": 3.31, "b": 11.122, "c": 11.135}, "sites": [["La", "4c", 0, 0.0996, 0.25], ["Co", "4c", 0, 0.8376, 0.25], ["Zr", "8f", 0, 0.3667, 0.0528], ["N", "4a", 0, 0, 0], ["N", "4c", 0, 0.4346, 0.25], ["N", "8f", 0, 0.2653, 0.6109]], "relaxed_in": "r²SCAN", "starting_structure": "a calculated one from the Alexandria database"}, "ground_state": {"method": "r²SCAN", "program": "dft", "energy_above_hull_meV_per_atom": 0}, "notes_on_the_results": {"notes": ["By their coarse meshes of k-points, the list's energies can be several meV off.", "Spins are opposed in half of the Co–Co pairs at 3.31 Å.", "This is the lowest state found from 18 collinear starts. The list's distances and energies, per Co, are from rougher runs with fewer k-points, on the structure relaxed from parallel spins. With the two compared states relaxed and with the full k-points, this state lies 7.8 meV per Co below parallel spins. The list leaves out further states, from +14.3 up.", "By our own fit to the orders' energies, the couplings compete. So a non-collinear order, which this search leaves out, is likely to be lower on the undistorted crystal, although this order's distortion can make up for that.", "In its magnetic order, a distortion shifts atoms by up to 0.02 Å, which is averaged out in the structure that is given. Before that averaging, half of Co has 4 N (2 at 1.92, 1 at 1.98 and 1 at 1.99 Å) and half has 4 N (2 at 1.93, 1 at 1.95 and 1 at 1.98 Å).", "The ground state's bands, in r²SCAN, touch or overlap only slightly, and that functional can close a real gap."]}}